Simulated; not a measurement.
{"formula": "Y2ScZnC", "space_group": "P4/mmm", "property": "orbital make-up of the electronic states", "method": {"name": "r²SCAN, with Löwdin's projections of the states", "program": "our DFT code", "known_error": "In our tests on 61 crystals, our DFT code and VASP agreed within 0.05 eV on a centre and 1 point on a share nine times in ten, but another choice of orbitals often changes a share by 10 to 60% of itself, and typically moves a centre by 0.1 eV, or by 0.3 for an early metal's d and 0.7 for a metal's p."}, "notes": ["Our DFT code projects the states on free atoms' orbitals, made orthogonal by Löwdin's method, and our own script averages over energy, so counts and shares are approximate.", "A shell's centre is the mean energy of the middle 80% of its filled states, over all its element's atoms, and its marks are the means around their 10% and 90% points. Its count includes its share of the bonds, so a formally empty shell has one too.", "In our tests against measurement (in arXiv:1505.05245 and arXiv:2007.11150), r²SCAN put the d states of Zn and Cd 1.6 to 3.2 eV too high.", "Energies are from the Fermi level, and states are counted down to −17 eV. A shell may have gaps between its marks, so its centre is a mean and needn't be a level. Weight in a distant band can pull a mark far out, and the centre too.", "Densities of states are of both spins, and are converged to about 5%, except beside narrow peaks and in dips. Those at the Fermi level are averaged over about 0.1 eV, so beside a steep edge they take in its tail.", "The rest of the states lies in shells that aren't named, such as most elements' outer s, or in no orbital, as between the atoms. Most metals' empty p shells aren't projected on, so their neighbours' counts and shares take in part of that weight.", "The d shells of Y and Sc are wide enough to take in part of the neighbours' states, so their weight in the filled states and at the Fermi level can be too high."], "values": {"filled_shells": {"Y 4d": {"electrons_per_atom": 2.1, "centre_eV": -1.5, "lower_mark_eV": null, "upper_mark_eV": -0.2}, "Sc 3d": {"electrons_per_atom": 1.7, "centre_eV": -1.38, "lower_mark_eV": null, "upper_mark_eV": -0.1}, "Zn 3d": {"electrons_per_atom": 9.9, "centre_eV": -6.47, "lower_mark_eV": -6.5, "upper_mark_eV": -6.4}, "C 2p": {"electrons_per_atom": 3.5, "centre_eV": -1.98, "lower_mark_eV": -3.2, "upper_mark_eV": -0.9}}, "states_at_the_fermi_level_per_eV_per_atom": 0.61, "mean_states_per_eV_per_atom_in_ranges_from_the_fermi_level": {"−1.5 to 0 eV": 0.83, "−0.3 to 0 eV": 1.19, "0 to 0.3 eV": 0.29, "0 to 1.5 eV": 0.51}, "shares_at_the_fermi_level_percent": {"Y 4d": 50, "Sc 3d": 23, "C 2p": 2, "the rest": 24}, "states_at_the_fermi_level_per_eV_per_atom_of_its_element": {"Y 4d": 0.76, "Sc 3d": 0.71, "Zn 3d": 0.012, "C 2p": 0.076}}, "structure": {"cell": {"a": 4.935, "c": 4.42}, "sites": [["Y", "2e", 0, 0.5, 0.5], ["Sc", "1a", 0, 0, 0], ["Zn", "1c", 0.5, 0.5, 0], ["C", "1b", 0, 0, 0.5]], "relaxed_in": "r²SCAN", "starting_structure": "a calculated one from the Alexandria database"}, "ground_state": {"method": "r²SCAN", "program": "our DFT code", "energy_above_hull_meV_per_atom": null, "magnetic_order": "antiferromagnetic"}, "notes_on_the_results": {"notes": ["Part of Y 4d lies far down, among the s bands, which pull its lower mark down to −5.5 eV, so that isn't given as a value.", "Part of Sc 3d lies far down, among the s bands, which pull its lower mark down to −5.3 eV, so that isn't given as a value.", "Within 1.5 eV of the Fermi level the density of states, per eV and atom and averaged over about 0.1 eV, is highest (1.25) at −0.20 eV. It stays above half of that from −1.18 to −0.03 eV. Within 1.5 eV of the Fermi level it is lowest (0.24) at +0.20 eV.", "The remaining notes are on the crystal's structure and ground state.", "The spin density's absolute value adds up to 0.48 μB per formula unit, and the moments within atomic spheres, without their signs, to 0.13. Before it's relaxed, this state lies 1.2 meV per atom below the one without spin, and 1.4 on a finer k-mesh. DFT often gives a metal weak moments that the real one lacks, so this one's may not be real.", "The energy above the hull has no value, since the competing phases weren't searched for spins that no one atom holds, which could lower them too. The crystal's state without spin lies at least 39 meV per atom above the hull, by our list of measured and predicted phases in the same method, and perhaps much more."]}, "run_times": {"this_property": ["Our DFT code, r²SCAN single point with density of states (10 atoms, 196 k-points, 1,352-point k-mesh for the density of states, spin-polarised): 96 s on 4 vCPUs (Intel Xeon).", "Our DFT code, r²SCAN single point with density of states (10 atoms, 196 k-points, 1,352-point k-mesh for the density of states, spin-polarised): 44 s on 16 vCPUs (Intel Xeon).", "Together these used 18 vCPU-minutes."]}}